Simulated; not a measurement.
{"formula": "Sr6CuAg2", "space_group": "C2/m", "property": "plasma frequency and Fermi velocity", "method": {"name": "r²SCAN", "program": "The DFT code and BoltzTraP2 26.3.1", "known_error": "In our tests on 28 metals, its plasma frequencies missed the measured ones by 13% in the median and were mostly too high, most of all in the magnets Fe and FeSn, at 1.7 and 2.6 times the measured."}, "notes": ["BoltzTraP2 interpolated the bands from 464 irreducible k-points. The sums over the Fermi surface are at 300 K, without spin–orbit coupling. The plasma frequency is Drude's, unscreened. All electrons are taken to have one mean free path λ, which isn't calculated. Correlations that make electrons heavier are left out."], "structure": {"cell": {"a": 14.409, "b": 4.351, "c": 11.358, "beta": 92.91}, "sites": [["Sr", "4i", 0.0871, 0, 0.7565], ["Sr", "4i", 0.36, 0, 0.9166], ["Sr", "4i", 0.3613, 0, 0.5557], ["Cu", "2a", 0, 0, 0], ["Ag", "4i", 0.2451, 0, 0.2817]], "relaxed_in": "r²SCAN", "starting_structure": "a calculated one from the Alexandria database"}, "values": {"plasma_frequency_eV": 2.76, "rms_fermi_velocity_1e5_m_per_s": 4.16, "resistivity_times_mean_free_path_1e-16_ohm_m2": 28.5, "lowest_plasma_frequency_eV": 2.6, "highest_plasma_frequency_eV": 3.0, "resistivity_times_mean_free_path_along_best_axis_1e-16_ohm_m2": 24.6, "resistivity_times_mean_free_path_along_worst_axis_1e-16_ohm_m2": 31.1}, "ground_state": {"method": "r²SCAN", "program": "dft", "energy_above_hull_meV_per_atom": 47, "magnetic_order": "none"}, "notes_on_the_results": {"notes": ["The plasma frequency is 3.00 eV at 4° from [101], 2.67 at 10° from [10−1] and 2.60 along b, with a root mean square of 2.76. On their own k-mesh, these sums have 0.67 states per eV and atom at the Fermi level.", "The resistivity times λ is 24.6 × 10⁻¹⁶ Ω m² at 8° from [101], 30.8 along b and 31.1 at 5° from [10−1], with a harmonic mean of 28.5."]}, "run_times": {"this_property": ["r²SCAN single point with band energies, 5 runs (9 atoms, 144 k-points): from 12 s (bands at 64 k-points) to 26 s (bands at 320 k-points) on 16 vCPUs (AMD EPYC), summing to 97 s.", "BoltzTraP2, band interpolation and Boltzmann transport, 3 runs (9 atoms, 8 bands): from 3 s (64 irreducible k-points) to 4 s (464 irreducible k-points) on 4 vCPUs (AMD EPYC), summing to 11 s.", "Together these used 27 vCPU-minutes."]}}